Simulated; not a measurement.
{"step": "H2* + Cl* → HCl* + H*", "face": "TiSi(210)", "about": "Part of a network of reactions for the thermal atomic layer deposition of TiSi on itself. The slab was cut from the crystal at rev-vdW-DF2's lattice (a = 6.520, b = 3.632, c = 4.994 Å), and is 8.2 Å thick, with its lowest 56% of atoms held and Si outermost. In rev-vdW-DF2 it had the lowest surface energy of 38 endings of 9 low-index faces that aren't polar, each in its smallest cell, at chemical potentials midway between those of the film's equilibria with its two neighbouring solids. In rev-vdW-DF2's tests of this slab with Cl, CO and an adatom, a finer k-mesh than the energies' moved an energy of adsorption by up to 0.005 eV (0.3%), a wider cell (where the site was the same) by 0.006 eV (0.4%), and more held layers by 0.03 eV (1.6%), where the percentages are of those energies' mean size.", "method": "Plane-wave PAW DFT in our DFT code. rev-vdW-DF2 made the structures and vibrations, from starts that learned potentials proposed, and r²SCAN+rVV10, optB88-vdW and RPBE are single points on those structures. optB88-vdW is close kin to rev-vdW-DF2, so their agreement shows little, and RPBE has no dispersion, so it binds large fragments too weakly. A star marks what is adsorbed. Each fragment is alone in its cell on a clean face, where a film that grows is crowded and rough. Energies are electronic, with no zero-point energy unless they say so. The slab is Ti32Si32, with its lowest 36 atoms held, in a cell of 0.97 nm² by 25 Å, with a dipole correction. Its k-mesh is 2×2 shifted for structures and 3×3 shifted for energies, which are extrapolated from a Gaussian smearing of 0.2 eV. Each energy had a search for lower electronic states. rev-vdW-DF2's also tested for a magnet, and the other methods have spin only where it found one. Wavenumbers are with the slab held still, so by the reduced mass the stretch of a bond to one of its atoms is too low, by up to about half where that atom is much the lighter. Reactants and products are each at their lowest found, and apart, from runs that aren't among those timed here. For a metal complex that any cycle doses, a whole silane, H2, O2, O3 and N2O, that is only among the forms in which it lands from the gas. Atoms count as bonded within 1.22 times the sum of their covalent radii plus 0.1 Å, and hollows of different stacking aren't told apart.", "search": "The learned potential PET-MAD began 18 scans and 40 guesses with the bonds half made, and refined the lowest, which it also tried at 24 other places. Another learned potential climbed from 32 copies of the lowest tops. DFT tried 4 of the lowest paths, and a lower one may exist. Moves between sites and conformers are taken to be faster than the step. One calculator jumped between all these structures, which is the likely cause of any warning on its trajectory's energy.", "known_errors": ["Against 15 barriers of small molecules on Ru, Rh, Ir and NiAl, derived from measurements (three are those of functionals that match molecular beams, one of them RPBE), the mean absolute error was 0.41 eV (46% of the mean size) in rev-vdW-DF2, 0.50 (55%) in r²SCAN+rVV10, 0.35 (39%) in optB88-vdW and 0.16 (18%) in RPBE. On average rev-vdW-DF2 put the 7 from the gas 0.56 eV (77%) too low, the 5 splittings on the surface 0.29 eV (31%) too low and the 3 recombinations 0.28 eV (22%) too high. In rev-vdW-DF2, 29 differences between them of over 0.2 eV (0.87 on average) were 58% off, and 86% had the right sign. So rev-vdW-DF2 missed our pass mark (0.2 eV and 25%, with differences under 50% off and 85% right in sign). RPBE met it. Trends between faces are barely tested. No measured case had a halogen, a precursor or a large ligand, or was on Mo or a silicide.", "A random 162 steps were searched again on PET-MAD alone, about three times as hard and from another seed. In rev-vdW-DF2 its top was over 0.1 eV lower (about 14% of a typical barrier) in 24, and that much higher in 11. Only 10 of the lower ones were converged saddles that lead to the products, and those were at most 0.5 eV lower.", "As a test of the program alone, VASP made r²SCAN+rVV10 single points on the same structures for 1099 steps of smaller fragments without spin. Its barriers differed from our DFT code's by a mean 0.004 eV (0.6% of their mean size), and by at most 0.03."], "outcome": "The top is a saddle that was converged on DFT's forces, with a negative curvature along its mode. DFT relaxations from its two sides gave the structures before and after it. Those could stop at 0.05 eV/Å, so either may be a shelf and no true minimum.", "top_above_the_reactants_eV": {"rev-vdW-DF2": 1.37, "r²SCAN+rVV10": 1.4, "optB88-vdW": 1.46, "RPBE": 1.39, "range": "0.09 eV, 6% of their mean size (0.09 eV without RPBE)"}, "reaction_energy_eV": {"rev-vdW-DF2": 1.13, "r²SCAN+rVV10": 1.12, "optB88-vdW": 1.22, "RPBE": 1.14, "range": "0.10 eV, 9% of their mean size (0.10 eV without RPBE)", "signs": "agree"}, "rates": {"about": "By transition-state theory, at kT/h over the highest in free energy of the top and the two sides, with no tunnelling, diffusion or count of equivalent paths. Where two fragments meet, a constant is per site, and is to be multiplied by both coverages. The adsorbate's atoms vibrate harmonically on a rigid slab, with imaginary modes and those under 50 cm⁻¹ raised to that, which understates the entropy of what is loosely bound.", "°C": [200, 300, 400], "forward": {"rev-vdW-DF2_zero_point_change_to_the_top_eV": -0.1, "rev-vdW-DF2_prefactor_over_the_top_at_300_°C_per_s": "2.2e+12", "log10_rate_constant_per_s": {"rev-vdW-DF2": [-1.1, 1.2, 2.9], "r²SCAN+rVV10": [-1.4, 1.0, 2.7], "optB88-vdW": [-2.0, 0.5, 2.2], "RPBE": [-1.4, 1.0, 2.7], "range": [0.9, 0.7, 0.7], "range_without_RPBE": [0.9, 0.7, 0.7]}}, "backward": {"rev-vdW-DF2_zero_point_change_to_the_top_eV": -0.07, "rev-vdW-DF2_prefactor_over_the_top_at_300_°C_per_s": "1.2e+12", "log10_rate_constant_per_s": {"rev-vdW-DF2": [10.3, 10.6, 10.8], "r²SCAN+rVV10": [9.9, 10.3, 10.5], "optB88-vdW": [10.3, 10.6, 10.8], "RPBE": [10.1, 10.5, 10.7], "range": [0.4, 0.3, 0.3], "range_without_RPBE": [0.4, 0.3, 0.3]}}}, "in_rev-vdW-DF2": {"apart": {"H2*": "H to 1 Ti (×2)", "Cl*": "Cl to 1 Ti", "HCl*": "Cl to 1 Ti", "H*": "H to 1 Si and 2 Ti"}, "along_the_path": {"before": {"eV_against_the_top_on_the_structures_mesh": -0.85, "parting_H1–H2_Å": 0.79, "forming_H2–Cl3_Å": 2.99, "bonded": "H to 1 Ti (×2); Cl to 2 Ti"}, "top": {"eV_against_the_top_on_the_structures_mesh": 0.0, "parting_H1–H2_Å": 1.1, "forming_H2–Cl3_Å": 1.5, "bonded": "H to 2 Ti; H to 1 Ti; Cl to 1 Ti"}, "after": {"eV_against_the_top_on_the_structures_mesh": -0.16, "parting_H1–H2_Å": 2.8, "forming_H2–Cl3_Å": 1.3, "bonded": "H to 2 Ti; Cl to 1 Ti"}}, "at_the_top": {"bonds_to_the_slab_Å": {"H1–Ti(s)": [1.92, 1.97], "H2–Ti(s)": [2.1], "Cl3–Ti(s)": [2.61]}, "own_bonds_Å": {"H2–Cl3": 1.5}, "bader_charge_e": -0.61, "bader_charges_e": {"H1": -0.42, "H2": 0.26, "Cl3": -0.45}, "work_function_eV": {"clean": 4.59, "with_it": 4.76}, "d_band_centre_of_the_bonded_atoms_when_clean_eV": 1.05, "largest_move_of_a_slab_atom_Å": 0.23, "wavenumbers_cm-1": "185i 57 129 319 412 626 787 1346 1454", "structure_Å": "H1 0.00 0.00 0.65; H2 -0.55 0.26 1.57; Cl3 -1.66 0.84 2.39; Ti(s) 1.28 -0.33 -0.81; Ti(s) -1.46 0.90 -0.21"}}, "run_times": ["a search for a fragment's poses with the learned potential PET-MAD (66 atoms): 239 s on 16 vCPUs (Intel Xeon).", "a search for a step's saddles with the learned potential PET-MAD (67 atoms): 904 s on 16 vCPUs (AMD EPYC).", "rev-vdW-DF2 search for a saddle and its ends in our DFT code, with the learned potential PET-MAD choosing the steps, 2 runs (67 atoms): 342 to 507 s each on 16 vCPUs (AMD EPYC).", "rev-vdW-DF2 relaxation of a slab in our DFT code (64 atoms): 52 s on 16 vCPUs (Intel Xeon).", "rev-vdW-DF2 single point on a slab in our DFT code, with a search for lower electronic states, 3 runs (64 to 67 atoms): 60 to 227 s each on 16 vCPUs (AMD EPYC, Intel Xeon).", "r²SCAN+rVV10 single point on a slab in our DFT code, with a search for lower electronic states, 2 runs (64 to 67 atoms): 70 to 346 s each on 16 vCPUs (AMD EPYC, Intel Xeon).", "optB88-vdW single point on a slab in our DFT code, with a search for lower electronic states, 2 runs (64 to 67 atoms): 46 to 72 s each on 16 vCPUs (AMD EPYC, Intel Xeon).", "RPBE single point on a slab in our DFT code, with a search for lower electronic states, 2 runs (64 to 67 atoms): 32 to 73 s each on 16 vCPUs (Intel Xeon).", "searches for saddles and their ends with a learned potential, and not DFT (67 atoms): 25 s on one shared H100.", "rev-vdW-DF2 force constants of an adsorbate by finite differences in our DFT code (67 atoms): 569 s on 16 vCPUs (Intel Xeon)."]}